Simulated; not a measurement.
{"formula": "Al2AmCmO6", "space_group": "Imm2", "property": "magnetic ground state among collinear orders", "method": {"name": "r²SCAN", "program": "dft", "known_error": "On compounds of Ce, Yb and the actinides in our tests, it told rightly whether a magnet has a net moment or is an antiferromagnet in 29 of 41, and gave moments to 30 of 43 that have no magnetic order."}, "notes": ["The moments are spins alone, and a site's is that within a sphere whose radius is about 0.4 of its atom's shortest bond.", "The values with spin–orbit coupling rest on a further run, with no atom moved and the spins started along c. All the others leave it out.", "Nearly all the compounds of Am and Cm from which the hull is built are copies of like elements' compounds, so a missing competing phase is likelier than usual.", "A partly filled 5f shell has several states in r²SCAN, and a calculation can end in one that is up to 0.1 eV per atom above the lowest, with another gap and another ranking of the magnetic orders. An order of the 5f electrons can distort a crystal far more here than it really does: in our tests it strained a cubic one by 3.5%. In our tests against measurement, r²SCAN bound trivalent americium too weakly, by about 0.8 eV for each Am atom, and tetravalent by 0.4. So it can make americium divalent where it really isn't.", "The moments on americium are the spins alone, without the orbital moment. In trivalent americium, the usual kind, the orbital moment cancels the spin, so americium may really have no moment.", "r²SCAN puts the filled 5f levels of americium too high and the empty ones too low, so the real gap may be much wider than r²SCAN's, as it was by 1.5 to 2 eV in our tests of three dioxides.", "The ground state's two gaps alone don't show whether spin–orbit coupling has inverted the bands."], "caution": "Some of these results are doubtful; see the notes after them.", "values": {"magnetic_order": "ferrimagnetic", "kind_of_order_is_decided_in_this_method": true, "net_moment_μB_per_formula_unit": 1.0, "magnetisation_T": 0.11, "site_moments_μB": {"Am": -5.47, "Cm": 6.42}, "with_spin_orbit": {"sizes_of_spin_moments_μB": {"Am": 5.29, "Cm": 6.24}, "net_spin_moment_μB_per_formula_unit": 0.99}, "without_it_on_the_same_k_points": {"sizes_of_spin_moments_μB": {"Am": 5.47, "Cm": 6.42}, "net_spin_moment_μB_per_formula_unit": 1.0}, "list_of_orders": [{"order": "the ground state's order (spins opposed in all of the Am–Cm pairs at 3.73 Å, none of the Am–Am pairs at 5.30 Å, none of the Cm–Cm pairs at 5.30 Å and none of the Am–Am pairs at 5.35 Å)", "energy_meV_per_magnetic_atom": -10.9}, {"order": "spins opposed in 3/4 of the Am–Cm pairs at 3.73 Å, 3/5 of the Am–Am pairs at 5.30 Å, 3/5 of the Cm–Cm pairs at 5.30 Å and all of the Am–Am pairs at 5.35 Å", "energy_meV_per_magnetic_atom": -0.3}, {"order": "spins opposed in 1/4 of the Am–Cm pairs at 3.73 Å, 2/5 of the Am–Am pairs at 5.30 Å, 2/5 of the Cm–Cm pairs at 5.30 Å and all of the Am–Am pairs at 5.35 Å", "energy_meV_per_magnetic_atom": -0.3}, {"order": "parallel spins", "energy_meV_per_magnetic_atom": 0}]}, "structure": {"cell": {"a": 5.297, "b": 7.456, "c": 5.352}, "sites": [["Al", "4d", 0, 0.2499, 0], ["Am", "2a", 0, 0, 0.4949], ["Cm", "2b", 0, 0.5, 0.5052], ["O", "2a", 0, 0, 0.9378], ["O", "2b", 0, 0.5, 0.065], ["O", "8e", 0.2494, 0.2841, 0.7491]], "relaxed_in": "r²SCAN", "starting_structure": "a guess, made by putting other elements into another crystal's structure, with its cell estimated from like compounds, by learned potentials and a fit to DFT's volumes"}, "ground_state": {"method": "r²SCAN", "program": "dft", "energy_above_hull_meV_per_atom": 9}, "notes_on_the_results": {"notes": ["By their coarse meshes of k-points, the list's energies can be several meV off.", "The crystal's relaxation began in space group Cm with 10 atoms in the primitive cell, and ended within 0.03 Å of the higher symmetry of space group Imm2.", "Spins are opposed in all of the Am–Cm pairs at 3.73 Å and in all at 3.80 Å. The pairs that O bridges at over 140° are Am–O–Am at 5.30 Å (164 to 173°) and 5.35 Å (180°), all parallel; and Cm–O–Cm at 5.30 Å (164 to 173°) and 5.35 Å (180°), all parallel.", "This is the lowest state found from nine collinear starts. The list's distances and energies, per Am or Cm atom, are from rougher runs with fewer k-points, on the structure relaxed from parallel spins. With the two compared states relaxed and with the full k-points, this state lies 10.9 meV per Am or Cm atom below parallel spins. The list leaves out further states, from −0.1 up."]}}